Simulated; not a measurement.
{"material": "amorphous SiO₂/largely crystalline HfO₂ with an oxide layer of 50% Ti and 50% U", "family": "dipole layers between amorphous silica and largely crystalline hafnia", "design": {"dopant": "U", "codopant": "Ti", "share": 50}, "added_cations_1e14_per_cm2": {"Ti": 3.63, "U": 3.63}, "method": "Learned potentials made this structure. NEP89 quenched the two films, and PET-MAD relaxed them, and then, with every mass set to 25 u, melted the middle of the stack at 5000 K, held it at 3200 K for 4.5 ps, cooled it to 1400 K in 9 ps and then to 100 K, and relaxed it. r²SCAN at 500 eV (PAW, Γ point, dipole correction) then relaxed it for up to 12 steps, towards 0.12 eV/Å. Atoms tagged 0 stayed where the potentials put them, and those tagged 2 moved as one body. The undoped stacks' and crystalline oxides' values were calculated beforehand in the DFT code, with the same PAW files. A threshold shift is the vacuum step of a blank, which is the same stack with a layer of HfO₂, less this stack's.", "check_against_measurements": "This method missed its check: for six elements, differences between mean shifts were 0.32 V off, where 0.25 was allowed and predicting no change gives 0.44. That supports a large change's direction, and not its size. The other quantities are unchecked. Measured with Ti alone, in other stacks: about +0.25 V for 1 nm of its oxide (Maeng et al., Applied Physics Letters 96, 082905, 2010). No measured shift was compared for U.", "limits": "There is no silicon channel, gate metal or fixed charge, and the layer was put at the interface by hand. The potentials have no explicit long-range electrostatics. PET-MAD's energies favour large dipoles more than r²SCAN's do, so it probably exaggerates differences between layers. The slab's free faces can set its gap. The melt's height is fixed by an assumed volume for each oxide, which the added thickness mostly repeats.", "note": "This is one small glass. Its step scatters from glass to glass by 0.6 to 1.2 V, depending on the layer, so only the mean of many is a prediction. A state's shares are as the DFT code divides it among the atoms, and another division would give other shares.", "zero_of_the_shifts": "The blank only adds HfO₂ to HfO₂, which should shift nothing, yet its vacuum step lies 0.26 ± 0.05 V from that of the stack with no layer, for an unknown cause. So the zero of these shifts is unsure by about that much, and those from the blank were mostly more negative than the measured ones. This layer's mean shift is negative from the blank and positive from the stack with no layer, so the calculation doesn't show which way it moves a threshold.", "threshold_shift_of_all_cells_V": {"mean": -0.193, "standard_error": 0.068, "cells": 116, "mean_from_the_stack_with_no_layer": 0.072}, "r2SCAN": {"vacuum_step_hafnia_less_silica_eV": -1.507, "slab_gap_eV": 1.37, "highest_filled_state_shares": {"Si": 0.0, "O": 0.91, "Hf": 0.05, "Ti": 0.04, "U": 0.01}, "lowest_empty_state_shares": {"Si": 0.0, "O": 0.09, "Hf": 0.0, "Ti": 0.0, "U": 0.91}, "threshold_shift_V": -0.002, "largest_force_left_eV_per_angstrom": 0.063, "dopants": {"Ti": {"effective_coordination_number": 4.26, "oxygen_bond_angstrom": 1.874, "share_of_its_oxygens_on_Si": 0.22, "share_of_its_oxygens_on_Hf": 0.61}, "U": {"effective_coordination_number": 4.57, "oxygen_bond_angstrom": 2.025, "share_of_its_oxygens_on_Si": 0.2, "share_of_its_oxygens_on_Hf": 0.55}}, "Si_O_Si_bridges": 42, "oxygens_on_one_Si": 12, "O_O_bonds": 0}, "structure_from_the_learned_potentials": {"cell_angstrom": [10.5, 10.5, 30.0], "elements": "Si O O O O O O Si O Si O O Si O Si Si O O O O O O O Si O Si Si Si O Si O O Si O Si O O O Si Si O O O O O O Si Si O O O O O O Si Si O O O O O Si Si O O O O Si O Si O Si O Hf Hf O Hf Hf Hf O O Hf Hf O O Hf Hf O Hf O O O O O O O Hf O Hf Hf O O O Hf O O O O O O Hf O O Hf O O O Hf O O O Hf O O O Hf O Hf O O O O O O O Hf Hf O Hf Hf O O O O O O O O O O O Ti Ti O Ti U O O O U O O O O Ti O O O U O O U", "tags": "0001010101010001011001101010100111000001011010011110001100101100101111101222212122212212112121222111122122112211111112222221122111212121122121111111111111111111111111111111", "positions_angstrom": [[4.192, 7.309, 6.415], [10.113, 2.678, 7.091], [5.676, 0.878, 5.293], [0.647, 1.354, 20.058], [7.445, 2.252, 6.799], [3.405, 8.835, 12.538], [2.158, 2.069, 6.57], [3.765, 9.105, 10.978], [2.629, 6.923, 6.188], [10.118, 7.507, 12.144], [1.363, 6.406, 8.516], [0.16, 8.823, 9.462], [7.486, 5.762, 8.75], [6.693, 7.176, 8.636], [5.198, 10.013, 6.112], [8.018, 1.364, 10.455], [8.448, 8.192, 6.549], [3.107, 4.626, 11.622], [8.908, 8.07, 11.215], [10.499, 6.681, 6.148], [5.989, 3.708, 5.425], [0.761, 6.935, 11.123], [2.621, 8.411, 10.04], [3.377, 1.341, 7.365], [6.573, 7.056, 15.058], [1.363, 6.176, 6.888], [6.852, 8.646, 15.047], [5.959, 2.256, 6.176], [3.374, 0.55, 14.681], [1.162, 3.162, 7.251], [6.44, 9.789, 7.134], [5.782, 4.114, 11.421], [1.252, 7.603, 9.715], [6.408, 1.097, 10.492], [8.837, 1.728, 7.396], [5.156, 6.067, 6.056], [8.263, 9.516, 8.952], [6.666, 4.734, 7.796], [5.213, 7.354, 9.253], [7.394, 4.154, 11.5], [4.788, 8.552, 5.509], [0.643, 4.355, 12.566], [4.718, 6.003, 10.02], [4.737, 2.256, 7.276], [2.52, 2.933, 13.622], [1.644, 3.34, 8.807], [6.424, 5.077, 6.202], [4.938, 1.474, 11.112], [3.964, 0.19, 10.945], [9.669, 6.366, 13.175], [1.725, 2.398, 11.167], [8.926, 6.031, 8.066], [8.643, 1.626, 9.004], [3.774, 10.405, 6.782], [0.097, 5.198, 13.831], [2.018, 3.594, 12.244], [4.245, 7.67, 8.013], [7.83, 5.786, 5.701], [5.16, 8.519, 10.368], [1.404, 4.589, 6.565], [7.773, 5.185, 10.256], [9.246, 9.277, 10.178], [8.938, 6.659, 6.556], [8.978, 0.225, 6.784], [9.765, 4.175, 14.785], [2.813, 1.052, 8.863], [8.98, 0.159, 11.036], [2.565, 2.374, 9.785], [4.13, 2.61, 10.225], [4.606, 5.25, 11.476], [8.182, 2.738, 11.278], [8.029, 9.513, 7.341], [2.717, 7.667, 17.521], [9.618, 1.469, 24.28], [4.37, 9.302, 23.179], [0.872, 7.863, 24.704], [6.119, 1.467, 24.281], [1.478, 7.423, 15.936], [9.618, 6.718, 24.279], [3.486, 1.783, 18.995], [2.62, 8.185, 22.887], [7.868, 9.305, 23.182], [2.62, 6.715, 24.276], [0.789, 6.556, 20.461], [0.866, 5.422, 24.646], [0.869, 4.052, 23.178], [7.453, 0.702, 17.31], [7.864, 5.425, 24.652], [4.932, 6.001, 14.729], [0.986, 9.418, 20.99], [7.87, 2.617, 24.706], [8.284, 5.859, 17.107], [6.12, 2.938, 22.891], [8.84, 0.966, 18.96], [7.871, 7.866, 24.707], [4.369, 7.863, 24.705], [7.868, 4.055, 23.18], [9.391, 0.103, 16.36], [4.462, 3.43, 17.949], [5.942, 9.023, 20.05], [9.922, 7.977, 15.77], [2.62, 2.935, 22.885], [4.367, 2.614, 24.705], [2.613, 0.478, 20.393], [7.864, 0.176, 24.655], [9.607, 0.216, 22.695], [1.234, 5.859, 14.754], [1.219, 1.664, 17.072], [0.872, 2.614, 24.704], [2.615, 0.211, 22.694], [2.527, 5.272, 20.575], [4.464, 5.432, 16.72], [6.37, 2.44, 17.79], [10.26, 2.242, 18.428], [9.512, 4.01, 18.886], [9.957, 8.972, 18.891], [4.377, 4.399, 21.064], [0.87, 9.302, 23.178], [9.618, 8.19, 22.891], [6.115, 0.214, 22.695], [0.866, 0.172, 24.648], [4.369, 4.052, 23.178], [2.616, 5.461, 22.693], [7.879, 9.453, 20.991], [2.23, 9.924, 18.778], [6.12, 6.715, 24.28], [6.113, 5.464, 22.693], [1.468, 8.021, 19.242], [0.891, 4.111, 21.041], [3.22, 7.054, 19.897], [4.37, 0.172, 24.65], [4.238, 9.732, 20.902], [6.12, 8.188, 22.891], [6.231, 7.121, 20.571], [9.607, 5.465, 22.694], [6.184, 5.255, 20.613], [9.638, 10.291, 20.468], [9.619, 2.939, 22.891], [2.62, 1.466, 24.278], [9.71, 5.228, 20.521], [4.369, 5.421, 24.649], [8.781, 2.555, 16.907], [6.476, 10.354, 18.75], [7.1, 4.125, 15.827], [0.462, 6.89, 17.765], [4.857, 6.217, 12.728], [7.906, 4.348, 21.079], [4.997, 1.803, 12.701], [8.681, 6.674, 19.515], [0.151, 8.799, 13.04], [3.875, 2.486, 16.314], [3.724, 9.246, 14.259], [7.58, 3.963, 17.52], [3.088, 4.694, 18.743], [4.124, 6.653, 18.122], [9.938, 9.874, 14.67], [5.5, 9.333, 14.444], [4.89, 4.016, 14.367], [7.763, 4.331, 13.068], [8.245, 2.846, 14.6], [9.592, 1.354, 13.964], [4.328, 10.106, 16.924], [5.367, 7.851, 18.364], [6.077, 4.704, 18.66], [4.126, 2.417, 14.228], [8.076, 9.18, 14.094], [7.057, 1.424, 15.201], [7.305, 9.115, 16.563], [8.915, 7.54, 17.705], [1.591, 9.433, 15.508], [3.447, 7.502, 14.981], [2.844, 0.593, 16.898]]}, "structure_after_r2SCAN": {"cell_angstrom": [10.5, 10.5, 30.0], "elements": "Si O O O O O O Si O Si O O Si O Si Si O O O O O O O Si O Si Si Si O Si O O Si O Si O O O Si Si O O O O O O Si Si O O O O O O Si Si O O O O O Si Si O O O O Si O Si O Si O Hf Hf O Hf Hf Hf O O Hf Hf O O Hf Hf O Hf O O O O O O O Hf O Hf Hf O O O Hf O O O O O O Hf O O Hf O O O Hf O O O Hf O O O Hf O Hf O O O O O O O Hf Hf O Hf Hf O O O O O O O O O O O Ti Ti O Ti U O O O U O O O O Ti O O O U O O U", "tags": "0001010101010001011001101010100111000001011010011110001100101100101111101222212122212212112121222111122122112211111112222221122111212121122121111111111111111111111111111111", "positions_angstrom": [[4.192, 7.309, 6.415], [10.113, 2.678, 7.091], [5.676, 0.878, 5.293], [0.882, 1.354, 19.899], [7.445, 2.252, 6.799], [3.448, 8.816, 12.533], [2.158, 2.069, 6.57], [3.774, 9.098, 10.967], [2.629, 6.923, 6.188], [10.157, 7.488, 12.098], [1.363, 6.406, 8.516], [0.167, 8.814, 9.465], [7.486, 5.762, 8.75], [6.693, 7.176, 8.636], [5.198, 10.013, 6.112], [8.017, 1.329, 10.439], [8.448, 8.192, 6.549], [3.157, 4.638, 11.588], [8.92, 8.042, 11.206], [10.499, 6.681, 6.148], [5.989, 3.708, 5.425], [0.773, 6.885, 11.082], [2.621, 8.404, 10.052], [3.377, 1.341, 7.365], [6.793, 7.082, 14.953], [1.363, 6.176, 6.888], [7.021, 8.68, 14.935], [5.959, 2.256, 6.176], [3.553, 0.582, 14.612], [1.162, 3.162, 7.251], [6.44, 9.789, 7.134], [5.817, 4.106, 11.402], [1.26, 7.595, 9.696], [6.415, 1.044, 10.412], [8.837, 1.728, 7.396], [5.156, 6.067, 6.056], [8.263, 9.516, 8.952], [6.666, 4.734, 7.796], [5.213, 7.354, 9.253], [7.423, 4.145, 11.464], [4.788, 8.552, 5.509], [0.713, 4.328, 12.533], [4.737, 5.988, 9.988], [4.737, 2.256, 7.276], [2.675, 2.984, 13.614], [1.644, 3.34, 8.807], [6.424, 5.077, 6.202], [4.964, 1.448, 11.046], [3.962, 0.183, 10.933], [9.765, 6.376, 13.18], [1.8, 2.38, 11.182], [8.926, 6.031, 8.066], [8.643, 1.626, 9.004], [3.774, 10.405, 6.782], [0.206, 5.198, 13.787], [2.106, 3.59, 12.232], [4.245, 7.67, 8.013], [7.83, 5.786, 5.701], [5.17, 8.511, 10.374], [1.404, 4.589, 6.565], [7.812, 5.165, 10.237], [9.248, 9.26, 10.171], [8.938, 6.659, 6.556], [8.978, 0.225, 6.784], [9.871, 4.163, 14.734], [2.813, 1.052, 8.863], [8.987, 0.14, 11.033], [2.587, 2.381, 9.77], [4.166, 2.604, 10.184], [4.655, 5.252, 11.442], [8.149, 2.684, 11.317], [8.029, 9.513, 7.341], [2.944, 7.675, 17.415], [9.869, 1.473, 24.135], [4.621, 9.306, 23.034], [1.122, 7.867, 24.558], [6.37, 1.471, 24.135], [1.737, 7.398, 15.816], [9.869, 6.722, 24.134], [3.735, 1.78, 18.88], [2.871, 8.19, 22.741], [8.119, 9.309, 23.037], [2.87, 6.719, 24.131], [1.031, 6.549, 20.318], [1.117, 5.427, 24.5], [1.12, 4.056, 23.032], [7.657, 0.698, 17.22], [8.115, 5.429, 24.507], [5.178, 5.979, 14.651], [1.234, 9.417, 20.843], [8.121, 2.621, 24.561], [8.59, 5.889, 16.963], [6.37, 2.942, 22.745], [9.08, 0.94, 18.824], [8.121, 7.871, 24.561], [4.619, 7.868, 24.56], [8.119, 4.059, 23.035], [9.664, 0.066, 16.272], [4.723, 3.444, 17.853], [6.187, 9.037, 19.954], [10.158, 7.996, 15.649], [2.87, 2.939, 22.74], [4.618, 2.618, 24.559], [2.864, 0.484, 20.274], [8.115, 0.18, 24.509], [9.858, 0.22, 22.55], [1.383, 5.825, 14.679], [1.451, 1.71, 16.938], [1.122, 2.618, 24.559], [2.866, 0.215, 22.549], [2.772, 5.276, 20.442], [4.704, 5.426, 16.628], [6.628, 2.45, 17.764], [10.485, 2.228, 18.284], [9.683, 3.986, 18.739], [10.198, 8.956, 18.756], [4.625, 4.395, 20.916], [1.121, 9.306, 23.033], [9.869, 8.194, 22.746], [6.365, 0.219, 22.549], [1.117, 0.177, 24.502], [4.62, 4.057, 23.032], [2.867, 5.465, 22.548], [8.136, 9.442, 20.845], [2.483, 9.934, 18.648], [6.37, 6.72, 24.134], [6.364, 5.468, 22.548], [1.718, 8.028, 19.13], [1.129, 4.103, 20.877], [3.469, 7.06, 19.773], [4.62, 0.177, 24.505], [4.47, 9.733, 20.77], [6.371, 8.192, 22.746], [6.466, 7.116, 20.408], [9.858, 5.469, 22.548], [6.429, 5.256, 20.491], [9.882, 10.299, 20.338], [9.87, 2.944, 22.746], [2.87, 1.47, 24.132], [9.958, 5.215, 20.396], [4.62, 5.426, 24.504], [8.977, 2.52, 16.764], [6.681, 10.383, 18.663], [7.286, 4.15, 15.801], [0.692, 6.889, 17.633], [4.945, 6.23, 12.679], [8.158, 4.355, 20.939], [5.111, 1.783, 12.625], [8.93, 6.664, 19.359], [0.267, 8.802, 12.923], [4.128, 2.481, 16.238], [3.864, 9.238, 14.22], [7.838, 3.954, 17.489], [3.331, 4.69, 18.623], [4.376, 6.69, 18.013], [10.139, 9.89, 14.554], [5.659, 9.336, 14.331], [5.151, 3.992, 14.277], [7.852, 4.394, 13.012], [8.319, 2.887, 14.498], [9.681, 1.354, 13.927], [4.518, 10.086, 16.79], [5.608, 7.893, 18.229], [6.355, 4.735, 18.528], [4.302, 2.429, 14.159], [8.273, 9.195, 13.993], [7.156, 1.478, 15.168], [7.476, 9.186, 16.43], [9.177, 7.546, 17.579], [1.859, 9.386, 15.326], [3.681, 7.454, 14.923], [3.06, 0.614, 16.794]]}, "run_times": ["melt and quench of 2 cells with the learned potential PET-MAD, 64 runs (172 atoms): 2,239 to 7,518 s each on 4 vCPUs (AMD EPYC, Intel Xeon).", "r²SCAN relaxation, 127 runs (172 atoms): 419 to 7,161 s each on 16 vCPUs (AMD EPYC, Intel Xeon).", "HSE06 single point, 3 runs (172 atoms): 728 to 854 s each on 16 vCPUs (AMD EPYC)."]}